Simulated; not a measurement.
{"material": "amorphous SiO₂/largely crystalline HfO₂ with an oxide layer of 50% Mo and 50% Pm", "family": "dipole layers between amorphous silica and largely crystalline hafnia", "design": {"dopant": "Mo", "codopant": "Pm", "share": 50}, "added_cations_1e14_per_cm2": {"Mo": 3.63, "Pm": 3.63}, "method": "Learned potentials made this structure. NEP89 quenched the two films, and PET-MAD relaxed them, and then, with every mass set to 25 u, melted the middle of the stack at 5000 K, held it at 3200 K for 4.5 ps, cooled it to 1400 K in 9 ps and then to 100 K, and relaxed it. r²SCAN in our DFT code at 500 eV (PAW, Γ point, dipole correction) then relaxed it for up to 12 steps, towards 0.12 eV/Å. Atoms tagged 0 stayed where the potentials put them, and those tagged 2 moved as one body. The undoped stacks' and crystalline oxides' values were calculated beforehand in our DFT code, with the same PAW files. A threshold shift is the vacuum step of a blank, which is the same stack with a layer of HfO₂, less this stack's. The learned potential is poor for open 4f shells, so it melted La in place of Pm, and only the DFT relaxation tells the two apart. There Pm is trivalent, with its 4f electrons held in the core, so their levels are left out of the gap.", "check_against_measurements": "This method missed its check: for six elements, differences between mean shifts were 0.32 V off, where 0.25 was allowed and predicting no change gives 0.44. That supports a large change's direction, and not its size. The other quantities are unchecked. No measured shift was compared for Mo. No measured shift was compared for Pm.", "limits": "There is no silicon channel, gate metal or fixed charge, and the layer was put at the interface by hand. The potentials have no explicit long-range electrostatics. PET-MAD's energies favour large dipoles more than r²SCAN's do, so it probably exaggerates differences between layers. The slab's free faces can set its gap. The melt's height is fixed by an assumed volume for each oxide, which the added thickness mostly repeats.", "note": "This is one small glass. Its step scatters from glass to glass by 0.6 to 1.2 V, depending on the layer, so only the mean of many is a prediction. A state's shares are as our DFT code divides it among the atoms, and another division would give other shares.", "caution": "Some of these results are doubtful; see the notes after them.", "zero_of_the_shifts": "The blank only adds HfO₂ to HfO₂, which should shift nothing, yet its vacuum step lies 0.26 ± 0.05 V from that of the stack with no layer, for an unknown cause. So the zero of these shifts is unsure by about that much, and those from the blank were mostly more negative than the measured ones.", "threshold_shift_of_all_cells_V": {"mean": -0.366, "standard_error": 0.074, "cells": 124, "mean_from_the_stack_with_no_layer": -0.095}, "r2SCAN": {"vacuum_step_hafnia_less_silica_eV": -1.6, "slab_gap_eV": 2.377, "highest_filled_state_shares": {"Si": 0.0, "O": 0.93, "Hf": 0.05, "Mo": 0.01, "Pm": 0.02}, "lowest_empty_state_shares": {"Si": 0.02, "O": 0.37, "Hf": 0.02, "Mo": 0.59, "Pm": 0.0}, "threshold_shift_V": -0.482, "largest_force_left_eV_per_angstrom": 0.109, "dopants": {"Mo": {"effective_coordination_number": 4.05, "oxygen_bond_angstrom": 1.793, "share_of_its_oxygens_on_Si": 0.19, "share_of_its_oxygens_on_Hf": 0.25}, "Pm": {"effective_coordination_number": 5.44, "oxygen_bond_angstrom": 2.361, "share_of_its_oxygens_on_Si": 0.17, "share_of_its_oxygens_on_Hf": 0.52}}, "Si_O_Si_bridges": 43, "oxygens_on_one_Si": 10, "O_O_bonds": 0}, "structure_from_the_learned_potentials": {"cell_angstrom": [10.5, 10.5, 30.0], "elements": "Si Si Si O O Si O Si O O O O O Si O Si O Si O O O Si O O Si O O O O O Si Si Si O Si Si O Si O O O O Si O Si O O O O O Si Si O O O Si Si O O O Si O O Si O O O O O O O O Hf O O O Hf O O O O O O O O O O O Hf Hf O O O O Hf O Hf Hf Hf Hf Hf O O O O Hf O Hf O Hf Hf O O O O Hf O O Hf O Hf Hf Hf O O Hf Hf O Hf Hf O O O O Hf O O O O O O O O O O Mo Mo O Pm Pm Mo O O O O Pm O O O O O O O Pm O O O O Mo O", "tags": "10000010011110101010001000001111110011000001101000111111111011110110100012221221221222211111122111212121121212221121112221122111221221211122122111111111111111111111111111", "positions_angstrom": [[4.209, 6.339, 11.812], [4.351, 6.326, 8.766], [2.448, 8.462, 7.917], [2.838, 4.144, 6.077], [7.627, 9.33, 5.219], [5.653, 1.527, 7.666], [5.195, 0.72, 8.958], [7.677, 0.293, 5.913], [6.146, 0.677, 6.347], [0.409, 4.793, 12.509], [0.085, 10.204, 11.412], [3.765, 6.416, 10.268], [4.448, 7.777, 12.487], [7.079, 5.138, 6.019], [9.499, 8.53, 9.751], [1.261, 4.443, 6.326], [3.14, 5.559, 12.783], [0.442, 7.311, 6.267], [4.138, 9.682, 10.78], [1.574, 8.473, 6.533], [0.241, 3.421, 5.525], [9.214, 2.897, 5.842], [8.219, 4.678, 11.867], [8.537, 1.519, 5.183], [8.112, 7.9, 5.849], [5.745, 7.101, 8.607], [7.882, 7.853, 7.47], [10.353, 6.924, 7.718], [10.06, 3.76, 10.213], [1.774, 2.049, 12.217], [0.145, 7.497, 9.22], [9.304, 10.024, 10.436], [7.234, 5.885, 11.478], [0.534, 6.114, 10.003], [7.291, 6.694, 8.459], [4.309, 4.074, 6.755], [5.789, 9.924, 12.861], [7.384, 10.09, 12.773], [3.362, 9.729, 8.265], [4.557, 2.524, 7.067], [8.149, 4.062, 5.458], [8.451, 0.153, 7.331], [8.473, 1.536, 8.2], [7.9, 9.922, 11.257], [3.828, 0.121, 9.524], [7.405, 5.312, 7.611], [1.458, 8.427, 9.191], [3.285, 7.091, 7.831], [7.002, 2.208, 8.269], [9.685, 7.836, 5.415], [4.338, 9.389, 12.36], [9.678, 3.982, 11.774], [7.714, 6.375, 9.992], [0.547, 8.575, 16.148], [9.541, 2.602, 12.563], [9.095, 1.776, 13.869], [2.752, 2.573, 11.005], [9.137, 0.899, 9.558], [2.141, 3.874, 10.231], [4.376, 4.826, 8.19], [8.338, 7.455, 13.791], [5.652, 5.495, 11.735], [4.137, 2.91, 11.746], [0.829, 4.546, 9.549], [0.984, 4.418, 7.946], [2.835, 1.331, 9.933], [2.495, 3.33, 15.783], [9.368, 2.627, 7.44], [7.444, 7.086, 12.516], [7.318, 6.586, 5.284], [1.026, 5.926, 5.689], [5.529, 4.662, 5.83], [1.326, 9.915, 20.638], [3.857, 6.405, 22.995], [6.344, 1.159, 24.754], [3.857, 9.904, 22.997], [6.528, 2.792, 20.669], [6.386, 6.405, 22.797], [1.139, 6.401, 22.818], [5.306, 6.688, 19.059], [6.343, 4.656, 24.752], [3.544, 1.151, 24.815], [7.672, 1.076, 20.69], [8.784, 8.153, 24.817], [1.098, 4.652, 24.774], [6.344, 8.161, 24.747], [9.113, 2.898, 23.003], [2.574, 2.721, 18.491], [3.97, 1.048, 19.371], [3.894, 8.25, 19.303], [0.045, 4.648, 21.205], [2.59, 4.657, 20.433], [0.023, 8.118, 21.209], [6.386, 9.912, 22.793], [2.395, 6.402, 24.398], [4.25, 0.957, 17.221], [1.446, 6.276, 20.818], [9.37, 4.846, 18.797], [10.231, 1.15, 23.298], [6.615, 9.866, 20.605], [7.636, 9.903, 24.382], [2.532, 8.007, 20.75], [1.14, 9.903, 22.817], [1.613, 7.793, 12.594], [0.039, 1.189, 21.074], [2.395, 2.9, 24.397], [5.572, 3.866, 16.645], [10.228, 4.65, 23.3], [5.165, 8.188, 21.128], [7.636, 6.403, 24.384], [2.395, 9.902, 24.398], [9.113, 9.901, 23.001], [7.18, 1.785, 17.029], [5.179, 1.075, 21.133], [6.388, 2.901, 22.795], [1.312, 2.968, 20.688], [2.512, 1.297, 20.762], [6.759, 4.438, 14.448], [7.636, 2.899, 24.384], [3.544, 8.152, 24.814], [4.975, 4.654, 23.278], [0.937, 6.968, 17.083], [6.472, 6.562, 20.711], [1.141, 2.896, 22.816], [3.859, 2.903, 22.999], [9.221, 8.059, 19.588], [1.241, 0.296, 12.84], [6.282, 9.8, 16.008], [4.974, 8.156, 23.276], [4.976, 1.154, 23.278], [8.058, 3.45, 19.55], [1.1, 8.153, 24.775], [8.782, 4.649, 24.816], [8.205, 6.13, 19.79], [10.229, 8.152, 23.3], [5.611, 4.688, 21.034], [5.215, 2.7, 19.178], [9.392, 7.267, 17.652], [1.1, 1.154, 24.775], [8.786, 1.149, 24.816], [7.963, 7.172, 15.29], [9.114, 6.402, 23.005], [3.542, 4.654, 24.813], [0.007, 9.682, 19.177], [10.329, 0.76, 14.188], [1.371, 3.096, 17.12], [7.223, 3.709, 15.959], [5.429, 1.764, 14.772], [4.244, 4.699, 18.604], [4.345, 3.66, 13.789], [5.744, 0.914, 16.289], [2.697, 9.919, 19.088], [0.133, 3.172, 19.033], [0.355, 1.747, 16.805], [5.218, 9.875, 19.134], [8.83, 9.04, 16.316], [3.098, 10.073, 13.142], [8.31, 9.106, 13.71], [8.226, 4.689, 17.031], [2.769, 7.035, 18.037], [9.867, 6.919, 13.525], [7.956, 9.541, 18.847], [0.362, 6.361, 19.191], [9.182, 1.204, 19.004], [7.727, 8.223, 21.022], [1.543, 6.257, 15.051], [7.734, 1.017, 13.433], [8.668, 2.695, 15.133], [1.12, 6.347, 13.335], [0.513, 4.75, 17.113]]}, "structure_after_r2SCAN": {"cell_angstrom": [10.5, 10.5, 30.0], "elements": "Si Si Si O O Si O Si O O O O O Si O Si O Si O O O Si O O Si O O O O O Si Si Si O Si Si O Si O O O O Si O Si O O O O O Si Si O O O Si Si O O O Si O O Si O O O O O O O O Hf O O O Hf O O O O O O O O O O O Hf Hf O O O O Hf O Hf Hf Hf Hf Hf O O O O Hf O Hf O Hf Hf O O O O Hf O O Hf O Hf Hf Hf O O Hf Hf O Hf Hf O O O O Hf O O O O O O O O O O Mo Mo O Pm Pm Mo O O O O Pm O O O O O O O Pm O O O O Mo O", "tags": "10000010011110101010001000001111110011000001101000111111111011110110100012221221221222211111122111212121121212221121112221122111221221211122122111111111111111111111111111", "positions_angstrom": [[4.251, 6.32, 11.798], [4.351, 6.326, 8.766], [2.448, 8.462, 7.917], [2.838, 4.144, 6.077], [7.627, 9.33, 5.219], [5.653, 1.527, 7.666], [5.215, 0.706, 8.953], [7.677, 0.293, 5.913], [6.146, 0.677, 6.347], [0.412, 4.727, 12.519], [0.171, 10.21, 11.39], [3.773, 6.408, 10.267], [4.5, 7.752, 12.477], [7.079, 5.138, 6.019], [9.509, 8.545, 9.772], [1.261, 4.443, 6.326], [3.21, 5.507, 12.766], [0.442, 7.311, 6.267], [4.187, 9.674, 10.773], [1.574, 8.473, 6.533], [0.241, 3.421, 5.525], [9.214, 2.897, 5.842], [8.264, 4.682, 11.863], [8.537, 1.519, 5.183], [8.112, 7.9, 5.849], [5.745, 7.101, 8.607], [7.882, 7.853, 7.47], [10.353, 6.924, 7.718], [10.069, 3.743, 10.181], [1.812, 2.05, 12.189], [0.142, 7.497, 9.225], [9.361, 10.052, 10.452], [7.278, 5.876, 11.453], [0.518, 6.105, 10.002], [7.291, 6.694, 8.459], [4.309, 4.074, 6.755], [5.847, 9.891, 12.85], [7.439, 10.106, 12.843], [3.362, 9.729, 8.265], [4.557, 2.524, 7.067], [8.149, 4.062, 5.458], [8.451, 0.153, 7.331], [8.473, 1.536, 8.2], [7.997, 10.015, 11.34], [3.848, 0.113, 9.522], [7.405, 5.312, 7.611], [1.461, 8.412, 9.189], [3.285, 7.091, 7.831], [7.002, 2.208, 8.269], [9.685, 7.836, 5.415], [4.387, 9.365, 12.348], [9.692, 3.933, 11.745], [7.748, 6.36, 9.969], [0.546, 8.692, 16.081], [9.489, 2.501, 12.428], [9.156, 1.817, 13.854], [2.79, 2.579, 10.981], [9.166, 0.901, 9.544], [2.151, 3.878, 10.221], [4.376, 4.826, 8.19], [8.407, 7.431, 13.721], [5.696, 5.488, 11.706], [4.186, 2.917, 11.682], [0.836, 4.543, 9.542], [0.984, 4.418, 7.946], [2.855, 1.326, 9.918], [2.644, 3.406, 15.454], [9.368, 2.627, 7.44], [7.502, 7.113, 12.442], [7.318, 6.586, 5.284], [1.026, 5.926, 5.689], [5.529, 4.662, 5.83], [1.693, 10.025, 20.47], [4.244, 6.518, 22.816], [6.731, 1.271, 24.576], [4.244, 10.017, 22.818], [6.898, 2.884, 20.467], [6.774, 6.518, 22.619], [1.526, 6.514, 22.64], [5.637, 6.782, 18.882], [6.73, 4.769, 24.573], [3.932, 1.264, 24.636], [8.032, 1.164, 20.456], [9.171, 8.265, 24.639], [1.486, 4.764, 24.596], [6.731, 8.274, 24.569], [9.501, 3.011, 22.824], [2.913, 2.99, 18.205], [4.331, 1.146, 19.193], [4.225, 8.336, 19.094], [0.422, 4.777, 21.052], [2.931, 4.79, 20.247], [0.393, 8.21, 21.037], [6.773, 10.024, 22.615], [2.783, 6.515, 24.219], [4.419, 1.005, 17.067], [1.774, 6.405, 20.631], [9.623, 4.976, 18.533], [10.618, 1.262, 23.119], [6.959, 9.976, 20.403], [8.024, 10.016, 24.204], [2.906, 8.097, 20.576], [1.528, 10.016, 22.638], [1.696, 7.659, 12.301], [0.391, 1.31, 20.882], [2.783, 3.013, 24.219], [5.68, 4.096, 16.547], [10.616, 4.762, 23.122], [5.537, 8.31, 20.95], [8.024, 6.515, 24.206], [2.783, 10.015, 24.22], [9.5, 10.013, 22.822], [7.156, 1.957, 16.592], [5.549, 1.164, 20.948], [6.776, 3.014, 22.616], [1.638, 3.128, 20.493], [2.856, 1.466, 20.522], [6.74, 4.351, 14.246], [8.024, 3.012, 24.205], [3.931, 8.265, 24.635], [5.362, 4.767, 23.1], [1.171, 7.1, 16.902], [6.812, 6.666, 20.532], [1.528, 3.009, 22.637], [4.246, 3.016, 22.82], [9.573, 8.143, 19.425], [1.299, 0.313, 12.834], [6.398, 9.82, 15.835], [5.361, 8.269, 23.098], [5.363, 1.267, 23.099], [8.38, 3.51, 19.291], [1.487, 8.266, 24.596], [9.17, 4.762, 24.637], [8.563, 6.187, 19.72], [10.617, 8.265, 23.121], [5.954, 4.784, 20.829], [5.556, 2.794, 19.001], [9.558, 7.172, 17.531], [1.487, 1.266, 24.596], [9.173, 1.261, 24.638], [7.99, 7.044, 15.185], [9.501, 6.514, 22.827], [3.93, 4.766, 24.634], [0.354, 9.787, 19.055], [10.392, 0.808, 14.164], [1.638, 3.237, 16.898], [7.314, 3.827, 15.828], [5.118, 1.622, 14.485], [4.594, 4.781, 18.57], [4.462, 3.695, 13.684], [5.774, 0.932, 15.959], [3.048, 10.022, 18.949], [0.439, 3.312, 18.865], [0.634, 1.843, 16.739], [5.567, 9.969, 18.931], [8.768, 8.874, 16.276], [3.128, 10.011, 13.135], [8.361, 9.085, 13.749], [8.366, 4.802, 16.861], [3.04, 7.199, 17.832], [9.951, 6.971, 13.425], [8.335, 9.63, 18.57], [0.671, 6.511, 19.008], [9.628, 1.29, 18.903], [8.088, 8.349, 20.808], [1.677, 6.44, 14.906], [7.754, 1.003, 13.619], [8.857, 2.906, 15.006], [1.18, 6.329, 13.206], [0.742, 4.874, 16.913]]}, "notes_on_the_results": {"known_limit": "Where our DFT code holds a lanthanide's 4f shell in the core, it uses pslibrary's PAW files with an added f projector. That projector was set by agreement with VASP, so a repeat in VASP isn't wholly independent. "}, "run_times": ["melt and quench of 2 cells with the learned potential PET-MAD, 64 runs (170 atoms): 2,472 to 7,018 s each on 4 vCPUs (AMD EPYC, Intel Xeon).", "r²SCAN relaxation in our DFT code, 126 runs (170 atoms): 130 to 1,284 s each on 16 vCPUs (AMD EPYC, Intel Xeon).", "HSE06 single point in our DFT code, 4 runs (170 atoms): 498 to 1,972 s each on 16 vCPUs (AMD EPYC, Intel Xeon)."]}